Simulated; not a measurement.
{"formula": "Ba2Cu2SeSF2", "space_group": "P4mm", "property": "piezoelectric response", "method": {"name": "r²SCAN, from the Berry phases and stresses of strained cells, the Born charges and the vibrations at Γ, at 0 K", "program": "dft", "known_error": "In our tests of r²SCAN on three crystals like wurtzite, d₃₃ was 2 to 20% from the measured one, and a soft crystal's coefficients, or those whose electrons' and atoms' parts largely cancel, can be much further off."}, "notes": ["The coefficients are the independent ones of one domain, in Voigt's notation, with x along a and y in the plane of a and b. e is for a held strain, and d for a free crystal. Both change sign in the inverted crystal.", "The remaining notes are on the crystal's structure and ground state.", "r²SCAN puts Cu's and Ag's filled d levels too high, so such a compound's gap is typically 0.6 to 1.1 eV too narrow, and can close."], "caution": "Some of these results are doubtful; see the notes after them.", "structure": {"cell": {"a": 4.154, "c": 9.145}, "sites": [["Ba", "1a", 0, 0, 0], ["Ba", "1b", 0.5, 0.5, 0.3496], ["Cu", "2c", 0.5, 0, 0.6883], ["Se", "1a", 0, 0, 0.5295], ["S", "1b", 0.5, 0.5, 0.8239], ["F", "2c", 0.5, 0, 0.1744]], "relaxed_in": "r²SCAN", "starting_structure": "a calculated one from the Open Quantum Materials Database"}, "values": {"largest_longitudinal_e_C_per_m2": 0.1, "largest_longitudinal_d_pC_per_N": 1.1, "largest_shear_d_pC_per_N": 2.3, "size_of_hydrostatic_d_pC_per_N": 1.1, "largest_longitudinal_g_mV_m_per_N": 9.4, "largest_thickness_coupling_k2_percent": 0.1, "largest_shear_thickness_coupling_k2_percent": 0.1, "largest_clamped_film_e31f_C_per_m2": 0.05, "largest_harvesting_figure_GPa": 0.02, "e_C_per_m2": {"e15": 0.07, "e31": 0.08, "e33": 0.06}, "d_pC_per_N": {"d15": 2.3, "d31": 0.5, "d33": 0.1}, "elastic_constants_GPa": {"C11": 112, "C12": 32.3, "C13": 49.3, "C33": 85.1, "C44": 31.2, "C66": 20.5}}, "ground_state": {"method": "r²SCAN", "program": "dft", "energy_above_hull_meV_per_atom": 3, "magnetic_order": "none"}, "notes_on_the_results": {"notes": ["The longitudinal e is largest in size along any direction 48° from c, at +0.10 C/m². Of that, +0.02 comes from the electrons with the atoms held, and +0.08 from the atoms' shifts, to which the vibration at 222 cm⁻¹ (66% S and 22% Se, by kinetic energy) gives +0.13.", "A plate's most nearly longitudinal thickness vibration has a coupling k² of up to 0.1%, with the plate's normal along (x, y, z) = (0.51, 0.51, 0.70). Along it, the static permittivity with the cell held is 13.0, and the stiffness against stretching is 100 GPa. A shear thickness vibration's k² is up to 0.1%, with the normal along any direction normal to c. Its motion is along (x, y, z) = (0.00, 0.00, 1.00) if the normal lies along x, with an e of 0.07 C/m² in size and a stiffness at zero field of 31.2 GPa. The static permittivity along that normal is 13.7.", "In a film that its substrate holds in the plane, the transverse coefficient e₃₁,f, which is the charge on its faces for a stretch in the plane, is up to 0.05 C/m² in size, with the film's normal along (x, y, z) = (0.59, 0.59, 0.56). With that normal, e₃₁,f is −0.05 C/m² for a stretch along (x, y, z) = (−0.39, −0.39, 0.83), against 0.00 for one across that. Of the −0.05, 0.00 comes from the electrons with the atoms held, and −0.05 from the atoms' shifts, to which the vibration at 195 cm⁻¹ (70% S, 14% Cu and 13% Se, by kinetic energy) gives −0.16. The harvesting figure e₃₁,f²/ε is under 0.1 GPa.", "In size, the largest longitudinal d is 1.1 pC/N, along any direction 54° from c. The largest voltage coefficient g of a plate with electrodes on its faces, which is d over the free crystal's permittivity, both along its normal, is 9.4 mV m/N, along any direction 53° from c. The largest shear coefficient of any cut is 2.3 pC/N in size, with the field along any direction normal to c, and the shear in a plane that contains the field. The hydrostatic coefficient, which is the polarisation that an equal pressure on all sides gives, is 1.1 pC/N in size. For a field along the polar axis, in whichever sense gives the larger result, the least of the three principal strain coefficients is 0.1 pC/N. That is no further from zero than its error of 0.8 pC/N, so its sign isn't settled."]}, "run_times": {"this_property": ["r²SCAN DFPT Γ-point phonons, permittivity and Born charges with their ground state (8 atoms, 100 k-points, further k-points of its own for the field's response): 22 s on 16 vCPUs (AMD EPYC).", "r²SCAN single point with Berry-phase polarisation, 5 runs (8 atoms, 256 k-points): 18 to 66 s each on 4 vCPUs (Intel Xeon), summing to 2.5 min.", "Together these used 16 vCPU-minutes."]}}